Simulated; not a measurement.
{"material": "amorphous SiO₂/largely crystalline HfO₂ with an oxide layer of 75% Sc and 25% Ta", "family": "dipole layers between amorphous silica and largely crystalline hafnia", "design": {"dopant": "Ta", "codopant": "Sc", "share": 75}, "added_cations_1e14_per_cm2": {"Sc": 5.44, "Ta": 1.81}, "method": "Learned potentials made this structure. NEP89 quenched the two films, and PET-MAD relaxed them, and then, with every mass set to 25 u, melted the middle of the stack at 5000 K, held it at 3200 K for 4.5 ps, cooled it to 1400 K in 9 ps and then to 100 K, and relaxed it. r²SCAN at 500 eV (PAW, Γ point, dipole correction) then relaxed it for up to 12 steps, towards 0.12 eV/Å. Atoms tagged 0 stayed where the potentials put them, and those tagged 2 moved as one body. The undoped stacks' and crystalline oxides' values were calculated beforehand in the DFT code, with the same PAW files. A threshold shift is the vacuum step of a blank, which is the same stack with a layer of HfO₂, less this stack's.", "check_against_measurements": "This method missed its check: for six elements, differences between mean shifts were 0.32 V off, where 0.25 was allowed and predicting no change gives 0.44. That supports a large change's direction, and not its size. The other quantities are unchecked. Measured with Sc alone, in other stacks: −0.05 V for a whole film of its oxide, with fixed charge taken out (Adachi et al., ECS Transactions 11(4), 157, 2007).", "limits": "There is no silicon channel, gate metal or fixed charge, and the layer was put at the interface by hand. The potentials have no explicit long-range electrostatics. PET-MAD's energies favour large dipoles more than r²SCAN's do, so it probably exaggerates differences between layers. The slab's free faces can set its gap. The melt's height is fixed by an assumed volume for each oxide, which the added thickness mostly repeats.", "note": "This is one small glass. Its step scatters from glass to glass by 0.6 to 1.2 V, depending on the layer, so only the mean of many is a prediction. A state's shares are as the DFT code divides it among the atoms, and another division would give other shares.", "zero_of_the_shifts": "The blank only adds HfO₂ to HfO₂, which should shift nothing, yet its vacuum step lies 0.26 ± 0.05 V from that of the stack with no layer, for an unknown cause. So the zero of these shifts is unsure by about that much, and those from the blank were mostly more negative than the measured ones. This layer's mean shift is negative from the blank and positive from the stack with no layer, so the calculation doesn't show which way it moves a threshold.", "threshold_shift_of_all_cells_V": {"mean": -0.131, "standard_error": 0.081, "cells": 126, "mean_from_the_stack_with_no_layer": 0.129}, "r2SCAN": {"vacuum_step_hafnia_less_silica_eV": -1.239, "slab_gap_eV": 4.053, "highest_filled_state_shares": {"Si": 0.0, "O": 0.95, "Hf": 0.05, "Sc": 0.0, "Ta": 0.0}, "lowest_empty_state_shares": {"Si": 0.02, "O": 0.34, "Hf": 0.06, "Sc": 0.24, "Ta": 0.34}, "threshold_shift_V": -0.844, "largest_force_left_eV_per_angstrom": 0.065, "dopants": {"Sc": {"effective_coordination_number": 4.35, "oxygen_bond_angstrom": 2.045, "share_of_its_oxygens_on_Si": 0.43, "share_of_its_oxygens_on_Hf": 0.52}, "Ta": {"effective_coordination_number": 5.41, "oxygen_bond_angstrom": 1.979, "share_of_its_oxygens_on_Si": 0.64, "share_of_its_oxygens_on_Hf": 0.27}}, "Si_O_Si_bridges": 38, "oxygens_on_one_Si": 20, "O_O_bonds": 0}, "structure_from_the_learned_potentials": {"cell_angstrom": [10.5, 10.5, 29.0], "elements": "Si Si Si O O Si O Si O O O O O Si O Si O Si O O O Si O O Si O O O O O Si Si Si O Si Si O Si O O O O Si O Si O O O O O Si Si O O O Si Si O O O Si O O Si O O O O O O O O Hf O O O Hf O O O O O O O O O O O Hf Hf O O O O Hf O Hf Hf Hf Hf Hf O O O O Hf O Hf O Hf Hf O O O O Hf O O Hf O Hf Hf Hf O O Hf Hf O Hf Hf O O O O Hf O O O O O O O O O O Sc Sc O Ta Sc O O O O O O O Sc Sc Ta O O O O Sc O", "tags": "1000001001111010101000100000111111001100000110100011111111101111011010001222122122122221111112211121212112121222112111222112211122122121112212211111111111111111111111", "positions_angstrom": [[7.265, 6.752, 15.56], [4.351, 6.326, 8.837], [2.448, 8.462, 7.988], [2.838, 4.144, 6.148], [7.627, 9.33, 5.29], [5.653, 1.527, 7.737], [5.09, 0.78, 9.081], [7.677, 0.293, 5.985], [6.146, 0.677, 6.418], [6.302, 6.906, 11.684], [2.416, 5.264, 16.768], [4.061, 6.223, 10.44], [4.416, 3.169, 18.291], [7.079, 5.138, 6.09], [7.278, 9.521, 10.442], [1.261, 4.443, 6.398], [2.131, 3.997, 10.276], [0.442, 7.311, 6.339], [3.808, 9.934, 10.96], [1.574, 8.473, 6.605], [0.241, 3.421, 5.597], [9.214, 2.897, 5.913], [9.16, 2.942, 12.893], [8.537, 1.519, 5.254], [8.112, 7.9, 5.92], [5.745, 7.101, 8.679], [7.882, 7.853, 7.541], [10.353, 6.924, 7.79], [10.065, 3.83, 10.419], [5.414, 9.257, 13.28], [0.122, 7.549, 9.295], [8.831, 9.986, 10.477], [7.846, 6.507, 11.461], [0.494, 6.16, 10.076], [7.291, 6.694, 8.53], [4.309, 4.074, 6.826], [1.794, 7.864, 16.611], [1.19, 6.304, 16.533], [3.362, 9.729, 8.336], [4.557, 2.524, 7.139], [8.149, 4.062, 5.529], [8.451, 0.153, 7.402], [8.473, 1.536, 8.271], [9.669, 8.736, 9.821], [3.623, 0.243, 9.537], [7.405, 5.312, 7.682], [1.527, 8.37, 9.3], [3.285, 7.091, 7.902], [7.002, 2.208, 8.341], [9.685, 7.836, 5.486], [2.289, 1.693, 13.643], [9.507, 4.177, 11.901], [8.13, 6.534, 9.865], [5.732, 7.143, 15.012], [8.016, 4.918, 11.854], [4.76, 8.038, 14.091], [2.702, 2.591, 10.832], [9.016, 0.94, 9.683], [1.84, 2.153, 12.149], [4.376, 4.826, 8.261], [4.871, 6.143, 11.85], [5.102, 4.764, 12.604], [4.261, 2.622, 11.194], [0.781, 4.614, 9.624], [0.984, 4.418, 8.017], [2.522, 1.409, 9.694], [0.502, 6.077, 15.098], [9.368, 2.627, 7.511], [0.172, 0.414, 15.833], [7.318, 6.586, 5.356], [1.026, 5.926, 5.76], [5.529, 4.662, 5.901], [0.746, 9.875, 19.533], [3.734, 6.43, 21.924], [6.221, 1.184, 23.683], [3.734, 9.93, 21.925], [6.061, 3.193, 19.499], [6.264, 6.43, 21.726], [1.016, 6.426, 21.747], [7.602, 0.141, 17.716], [6.22, 4.682, 23.68], [3.422, 1.176, 23.744], [7.265, 2.857, 17.917], [8.661, 8.178, 23.746], [0.976, 4.677, 23.703], [6.221, 8.187, 23.676], [8.99, 2.923, 21.932], [7.436, 4.92, 19.315], [6.446, 9.841, 19.331], [0.507, 2.265, 16.396], [4.998, 6.561, 18.072], [2.654, 10.001, 19.074], [4.98, 4.834, 20.112], [6.263, 9.937, 21.722], [2.273, 6.427, 23.326], [6.764, 2.926, 14.493], [3.597, 5.07, 18.378], [0.775, 6.266, 19.644], [10.108, 1.175, 22.226], [6.982, 1.72, 16.28], [7.514, 9.928, 23.311], [2.56, 6.867, 19.085], [1.018, 9.928, 21.746], [10.317, 9.511, 17.864], [5.12, 1.402, 16.46], [2.272, 2.926, 23.326], [8.278, 6.386, 14.322], [10.105, 4.675, 22.229], [5.015, 8.269, 20.1], [7.514, 6.428, 23.313], [2.273, 9.927, 23.327], [8.99, 9.926, 21.93], [10.471, 1.139, 20.106], [7.812, 7.985, 16.405], [6.265, 2.926, 21.724], [0.837, 2.959, 19.593], [10.342, 5.225, 12.812], [7.503, 8.169, 19.351], [7.513, 2.924, 23.312], [3.421, 8.177, 23.743], [4.852, 4.68, 22.207], [5.328, 2.793, 12.904], [6.354, 6.592, 19.601], [1.018, 2.922, 21.744], [3.736, 2.929, 21.927], [8.929, 9.61, 16.466], [3.845, 1.074, 17.943], [1.556, 2.568, 14.768], [4.851, 8.181, 22.205], [4.853, 1.18, 22.206], [8.93, 7.45, 12.162], [0.977, 8.179, 23.703], [8.66, 4.674, 23.744], [9.232, 10.353, 12.006], [10.106, 8.178, 22.228], [7.401, 5.298, 16.302], [5.032, 9.784, 17.974], [2.714, 0.021, 16.493], [0.977, 1.179, 23.703], [8.663, 1.174, 23.745], [9.19, 3.151, 15.825], [8.991, 6.427, 21.934], [3.42, 4.679, 23.741], [2.134, 4.488, 19.609], [1.151, 7.875, 12.702], [8.385, 1.107, 13.195], [3.758, 8.32, 18.481], [5.346, 1.222, 19.817], [1.62, 9.483, 15.513], [5.842, 10.117, 11.541], [0.013, 8.087, 20.14], [10.154, 4.629, 20.141], [6.583, 1.314, 12.274], [1.907, 2.044, 18.006], [8.04, 0.411, 15.084], [4.038, 7.153, 12.843], [3.884, 1.882, 13.818], [8.644, 4.44, 17.77], [8.299, 4.25, 14.493], [10.217, 7.072, 13.592], [0.042, 6.04, 17.705], [3.292, 8.6, 14.595], [10.111, 3.112, 18.063], [1.93, 0.043, 13.718], [2.723, 8.981, 12.54], [10.241, 8.611, 14.911]]}, "structure_after_r2SCAN": {"cell_angstrom": [10.5, 10.5, 29.0], "elements": "Si Si Si O O Si O Si O O O O O Si O Si O Si O O O Si O O Si O O O O O Si Si Si O Si Si O Si O O O O Si O Si O O O O O Si Si O O O Si Si O O O Si O O Si O O O O O O O O Hf O O O Hf O O O O O O O O O O O Hf Hf O O O O Hf O Hf Hf Hf Hf Hf O O O O Hf O Hf O Hf Hf O O O O Hf O O Hf O Hf Hf Hf O O Hf Hf O Hf Hf O O O O Hf O O O O O O O O O O Sc Sc O Ta Sc O O O O O O O Sc Sc Ta O O O O Sc O", "tags": "1000001001111010101000100000111111001100000110100011111111101111011010001222122122122221111112211121212112121222112111222112211122122121112212211111111111111111111111", "positions_angstrom": [[7.226, 6.862, 15.512], [4.351, 6.326, 8.837], [2.448, 8.462, 7.988], [2.838, 4.144, 6.148], [7.627, 9.33, 5.29], [5.653, 1.527, 7.737], [5.088, 0.782, 9.08], [7.677, 0.293, 5.985], [6.146, 0.677, 6.418], [6.28, 6.934, 11.667], [2.294, 5.337, 16.718], [4.032, 6.264, 10.429], [4.323, 3.311, 18.218], [7.079, 5.138, 6.09], [7.267, 9.574, 10.41], [1.261, 4.443, 6.398], [2.139, 4.052, 10.262], [0.442, 7.311, 6.339], [3.769, 10.012, 10.952], [1.574, 8.473, 6.605], [0.241, 3.421, 5.597], [9.214, 2.897, 5.913], [9.183, 2.998, 12.885], [8.537, 1.519, 5.254], [8.112, 7.9, 5.92], [5.745, 7.101, 8.679], [7.882, 7.853, 7.541], [10.353, 6.924, 7.79], [10.053, 3.87, 10.406], [5.448, 9.374, 13.234], [0.114, 7.569, 9.289], [8.825, 10.009, 10.471], [7.819, 6.532, 11.454], [0.496, 6.188, 10.068], [7.291, 6.694, 8.53], [4.309, 4.074, 6.826], [1.754, 7.958, 16.513], [1.11, 6.418, 16.472], [3.362, 9.729, 8.336], [4.557, 2.524, 7.139], [8.149, 4.062, 5.529], [8.451, 0.153, 7.402], [8.473, 1.536, 8.271], [9.659, 8.757, 9.806], [3.599, 0.277, 9.511], [7.405, 5.312, 7.682], [1.521, 8.388, 9.295], [3.285, 7.091, 7.902], [7.002, 2.208, 8.341], [9.685, 7.836, 5.486], [2.286, 1.765, 13.588], [9.508, 4.23, 11.89], [8.126, 6.523, 9.862], [5.707, 7.26, 14.955], [7.993, 4.947, 11.88], [4.751, 8.183, 14.043], [2.718, 2.638, 10.775], [9.033, 0.96, 9.676], [1.85, 2.194, 12.083], [4.376, 4.826, 8.261], [4.829, 6.22, 11.845], [5.013, 4.834, 12.598], [4.279, 2.654, 11.128], [0.777, 4.644, 9.617], [0.984, 4.418, 8.017], [2.522, 1.471, 9.62], [0.418, 6.158, 15.046], [9.368, 2.627, 7.511], [0.101, 0.556, 15.737], [7.318, 6.586, 5.356], [1.026, 5.926, 5.76], [5.529, 4.662, 5.901], [0.662, 10.029, 19.472], [3.604, 6.58, 21.853], [6.091, 1.334, 23.612], [3.604, 10.079, 21.855], [5.951, 3.338, 19.425], [6.134, 6.58, 21.655], [0.886, 6.576, 21.676], [7.538, 0.258, 17.663], [6.09, 4.831, 23.61], [3.292, 1.326, 23.673], [7.189, 2.972, 17.875], [8.531, 8.328, 23.676], [0.846, 4.826, 23.632], [6.091, 8.336, 23.605], [8.86, 3.073, 21.861], [7.3, 5.059, 19.246], [6.329, 9.973, 19.274], [0.46, 2.399, 16.311], [4.878, 6.696, 18.001], [2.573, 10.142, 19.041], [4.857, 4.978, 20.045], [6.133, 10.087, 21.651], [2.143, 6.577, 23.256], [6.717, 3.035, 14.456], [3.482, 5.201, 18.326], [0.665, 6.42, 19.581], [9.978, 1.325, 22.156], [6.921, 1.825, 16.236], [7.384, 10.078, 23.24], [2.447, 7.009, 19.005], [0.888, 10.078, 21.675], [10.313, 9.652, 17.759], [5.057, 1.527, 16.415], [2.142, 3.076, 23.256], [8.24, 6.498, 14.278], [9.975, 4.825, 22.158], [4.889, 8.411, 20.025], [7.384, 6.578, 23.243], [2.143, 10.077, 23.256], [8.86, 10.076, 21.859], [10.351, 1.286, 20.032], [7.775, 8.09, 16.362], [6.135, 3.076, 21.653], [0.729, 3.103, 19.517], [10.321, 5.316, 12.767], [7.374, 8.299, 19.283], [7.383, 3.074, 23.242], [3.291, 8.327, 23.672], [4.722, 4.83, 22.136], [5.319, 2.87, 12.862], [6.218, 6.736, 19.536], [0.888, 3.071, 21.674], [3.606, 3.078, 21.857], [8.865, 9.729, 16.413], [3.768, 1.21, 17.886], [1.555, 2.659, 14.702], [4.721, 8.331, 22.134], [4.723, 1.329, 22.136], [8.893, 7.512, 12.118], [0.847, 8.328, 23.633], [8.53, 4.824, 23.674], [9.225, 10.38, 11.998], [9.976, 8.327, 22.158], [7.344, 5.407, 16.248], [4.943, 9.91, 17.898], [2.636, 0.125, 16.456], [0.847, 1.329, 23.633], [8.533, 1.324, 23.674], [9.13, 3.234, 15.751], [8.861, 6.577, 21.864], [3.29, 4.829, 23.671], [2.018, 4.638, 19.561], [1.122, 7.969, 12.676], [8.389, 1.171, 13.163], [3.643, 8.458, 18.377], [5.232, 1.357, 19.741], [1.545, 9.604, 15.453], [5.832, 10.235, 11.478], [-0.099, 8.246, 20.066], [10.03, 4.776, 20.057], [6.6, 1.414, 12.223], [1.823, 2.169, 17.949], [7.97, 0.504, 15.04], [4.026, 7.287, 12.8], [3.885, 1.926, 13.752], [8.545, 4.558, 17.74], [8.254, 4.352, 14.433], [10.17, 7.17, 13.555], [-0.045, 6.208, 17.64], [3.285, 8.744, 14.546], [10.047, 3.261, 17.972], [1.886, 0.133, 13.678], [2.686, 9.056, 12.495], [10.186, 8.716, 14.856]]}, "run_times": ["melt and quench of 2 cells with the learned potential PET-MAD, 64 runs (166 atoms): 2,144 to 5,477 s each on 4 vCPUs (AMD EPYC, Intel Xeon).", "r²SCAN relaxation, 127 runs (166 atoms): 121 to 1,001 s each on 16 vCPUs (AMD EPYC, Intel Xeon).", "HSE06 single point, 4 runs (166 atoms): 422 to 528 s each on 16 vCPUs (AMD EPYC)."]}